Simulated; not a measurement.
{"formula": "ScHf2Co9", "space_group": "R-3m", "property": "magnetic moments under pressure", "method": {"name": "r²SCAN, from cells of slightly less and more volume with the shape and atoms relaxed, at 0 K", "program": "dft", "known_error": "In our tests of r²SCAN on three strongly magnetic metals, the net moment's fall with pressure was within 12% of the measured one in two of them, but three times too small in YFe₂, and in 29 crystals whose d ln m/d ln V was 1 or more, another meta-GGA found no magnetic order in half, and typically differed by a factor of two in the rest."}, "notes": ["The values leave out spin–orbit coupling.", "The remaining notes are on the crystal's structure and ground state.", "r²SCAN puts the magnetic metals Cr, Fe and Co too low in energy beside many of their compounds, so one that has been made can seem unstable, most of all where that element is among its competing phases.", "r²SCAN can give a metal moments that are too large, or that the real one lacks, and can choose the wrong order."], "caution": "Some of these results are doubtful; see the notes after them.", "values": {"log_moment_slope_with_log_volume": 1.19, "hydrostatic_bulk_modulus_GPa": 167}, "structure": {"cell": {"a": 4.821, "c": 23.574}, "sites": [["Sc", "3a", 0, 0, 0], ["Hf", "6c", 0, 0, 0.1403], ["Co", "3b", 0, 0, 0.5], ["Co", "6c", 0, 0, 0.332], ["Co", "18h", 0.167, 0.833, 0.2496]], "relaxed_in": "r²SCAN", "starting_structure": "a calculated one from the Alexandria database"}, "ground_state": {"method": "r²SCAN", "program": "dft", "energy_above_hull_meV_per_atom": 44, "magnetic_order": "ferromagnetic"}, "notes_on_the_results": {"notes": ["With 2% less and more volume (steps of 0.02 in ln V), and the shape and atoms relaxed, in the same magnetic order, the pressure changes by +3.49 and −3.19 GPa, which is a bulk modulus of 167 GPa. Each 1% of volume changes a by 0.33% and c by 0.33%.", "The integral of the spin density's size, which is 1.46 μB per atom, changes by −2.37% when squeezed and by +2.38% when stretched, so d ln m/d ln V is 1.19. The net moment changes by −0.220 and +0.221 μB per formula unit.", "Its elastic constants didn't settle whether the structure is mechanically stable, and these results are for it with its symmetry kept."]}, "run_times": {"this_property": ["r²SCAN relaxation in a fixed cell, 5 runs (12 atoms, 500 k-points, spin-polarised): from 16 s to 53 s (both of those: 3 steps) on 16 vCPUs, summing to 2.7 min."]}}